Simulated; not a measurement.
{"formula": "Sc3CrO6", "space_group": "R-3", "property": "the optical frequencies, with the atoms that move in each", "method": {"name": "lattice dynamics at Γ, starting from the crystal as relaxed in MS2", "program": "VASP 6.6.1", "run_in": "MS2", "as_run": ["VASP calculated the vibrations at Γ from displacements in MS2, for the relaxed crystal, in its magnetic order."], "in_general": "The harmonic frequencies at the zone centre of the primitive cell are calculated in the ground state's own method and magnetic order, for a metal or an insulator. They leave out the longitudinal shift, anharmonicity and the rest of the zone, so they can't show that a crystal is stable. Against 15 or more crystals' measurements, r²SCAN's and HSE06's highest frequency was typically 2 or 3% off, more if soft. Our DFT code gives the force constants, or VASP the forces on displaced atoms, from which our own scripts take them. The scripts impose the crystal's symmetry and the acoustic sum rule, and find the modes."}, "notes": ["VASP calculated the vibrations at Γ from displacements in MS2, for the relaxed crystal, in its magnetic order."], "structure": {"cell": {"a": 8.767, "c": 10.219}, "sites": [["Sc", "18f", 0.0429, 0.2674, 0.2048], ["Cr", "3a", 0, 0, 0], ["Cr", "3b", 0, 0, 0.5], ["O", "18f", 0.0248, 0.2086, 0.401], ["O", "18f", 0.0275, 0.1868, 0.8787]], "relaxed_in": "MS2", "starting_structure": "a calculated one from the Alexandria database"}, "values": {"lowest_optical_vibration_at_Γ_in_cm⁻¹": 164, "highest_vibration_at_Γ_without_the_longitudinal_shift_in_cm⁻¹": 696}, "notes_on_the_results": {"notes": ["Optical vibrations at Γ in cm⁻¹, each with the element that has the largest share of its kinetic energy: 164 (×2, 58% Sc), 173 (51% Sc), 213 (90% Sc), 222 (×2, 41% Cr), 234 (×2, 88% Sc), 244 (65% Sc), 252 (92% Sc), 272 (×2, 50% O), 286 (61% Cr), 316 (×2, 39% O), 316 (×2, 63% O), 327 (63% O), 330 (×2, 44% Sc), 333 (55% O), 350 (66% O), 360 (×2, 56% O), 371 (×2, 65% O), 384 (87% O), 389 (×2, 67% Sc), 402 (93% O), 404 (×2, 66% O), 404 (73% O), 422 (×2, 86% O), 423 (64% O), 433 (×2, 59% O), 434 (81% O), 449 (97% O), 474 (×2, 77% O), 477 (60% O), 514 (×2, 93% O), 532 (74% O), 539 (×2, 89% O), 569 (×2, 99% O), 599 (96% O), 631 (×2, 91% O), 635 (×2, 97% O), 661 (96% O), 696 (98% O). In a polar crystal these are the transverse frequencies.", "Each element's frequency in cm⁻¹, if one of its atoms moved in every primitive cell, all in step, with the other atoms held, as a root mean square over sites and directions: Sc 308, Cr 344 and O 465. The root mean square of all the frequencies at Γ, with the three acoustic ones as zero, is 412 cm⁻¹."]}, "run_times": {"this_calculation": ["VASP, MS2 forces in one displaced cell for Γ phonons, 22 runs (20 atoms, 54 k-points, spin-polarised): 8.6 to 22 min each on 16 vCPUs, summing to 4.9 h."]}}